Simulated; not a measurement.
{"reaction": "[WOF(OH)₃]⁻ + H₂O + H⁺ + e⁻ ⇌ [WF(OH)₄(H₂O)]⁻", "what": "Reduction of W(V) with 1 × fluoride, at a net charge of −1, to W(IV), with a proton for each electron", "ligand": {"name": "fluoride", "as_a_neutral_molecule": "HF", "SMILES_without_its_movable_protons,_and_with_its_donors_numbered": "[F-:1]"}, "about": "An equilibrium in water at 25 °C and infinite dilution, of the sort that decides what wet etches, cleans and polishes dissolve and keep in solution. A complex here has one central atom, and is given in its lowest form found, with whatever number of bound waters that has. Ions and ligands are crossed to fill series, so many of these species would really precipitate, polymerise or react further, or form too slowly to be seen, and none of that is considered.", "series": ["Reduction of M(V) with 1 × fluoride, at a net charge of −1, to M(IV), with a proton for each electron", "Reduction of W(V) with 1 × L, at a net charge of −1, to W(IV), with a proton for each electron", "Reduction of W(V) with n × fluoride, at a net charge of −1, to W(IV), with a proton for each electron", "Reduction of W(V) with 1 × fluoride, at a net charge of q, to W(IV), with a proton for each electron"], "method": {"solvent": "There are two models of the water, both inside a continuum. The fuller one gives each solute 12 explicit outer waters, beyond any that are bound to its centre. The other has no outer waters. The continuum has no hydrogen bonds, and hydrates small or highly charged ions too weakly, so without outer waters a reaction that neutralises charge is often too favourable by many powers of ten.", "structures": "The learned potential OrbMol-v2, with a cheap continuum and corrections from DFT, searched the number of bound waters, the donors, the protons' places, the shape and the conformation. The lowest forms were then relaxed in B3LYP-D4 by PySCF, in C-PCM water with SMD's radii, with def2-SVP on H to F, def2-TZVP on heavier atoms (less the main groups' f functions), and diffuse functions on N, chalcogens and halogens. They were ranked by their free energy in ωB97M-V, the main method, less 8 kJ/mol for each bound water, which is our estimate of its gain from outer waters. The lowest was given outer waters, as were any close second and any likely form with one or two more bound waters, which may last only among outer ones. The lowest of those was then taken, by that method and the potential's vibrations, or by DFT's own where those were in doubt. It's used in every method. The model with no outer waters uses the form from which that cluster was begun, which needn't be its own lowest. Except under its clusters, a species is described below as it is with no outer waters.", "outer_waters": "The learned potential searched about 250 arrangements of the outer waters on that form, and B3LYP-D4 relaxed the whole of the likeliest cluster in which the solute keeps its protons and ligands. Its vibrations are from one-sided differences of DFT's forces, less the potential's estimate of their anharmonic error. A solute X has the chemical potential of X(H₂O)₁₂, less that of (H₂O)₁₂ at a twelfth of the liquid's concentration. One minimum so stands for the liquid's many arrangements. Bound waters may come off as it relaxes, which leaves more than 12 outer ones, and those further ones are subtracted at water's own chemical potential. The solute's conformation isn't searched again among the waters, so it may keep an inner hydrogen bond that they would really open. A free ligand, or an ion with only water's ligands, usually has the mean of two or three independent searches. Any CCSD(T) value with outer waters is ωB97M-V's, plus what CCSD(T) changes in the reaction without them, in which each proton is for this counted as H₃O⁺ less H₂O. There is none if a species has another form among the waters.", "free_energies": "All methods share the terms for nuclear motion: a rigid rotor with B3LYP-D4's unscaled harmonic vibrations, from differences of its forces, with Grimme's free-rotor entropy for modes under about 100 cm⁻¹. Small imaginary wavenumbers, which waters' nearly free turns often give, count as real. The terms include the spin's multiplicity and the symmetry number, which for a complex and its clusters is that of its donors on the nearest ideal polyhedron, halved if it's chiral and its ligand isn't. A linear complex has the whole molecule's, if that is larger. Other forms, conformers and orbital degeneracy aren't counted. Solutes are at 1 mol/L, and water is the pure liquid.", "stand_ins": "So it searched again, with a closed-shell element standing in for the centre, for the forms and outer waters of [WOF(OH)₃]⁻, and for the forms and outer waters of [WF(OH)₄(H₂O)]⁻. DFT relaxed both results with the real element, and the second was taken if it was clearly lower or a new form.", "energies": "Final energies are single points by PySCF, in the def2-TZVPD basis with density fitting, in SMD's continuum of water at 25 °C, with SMD18's radii for Br and I and at least 2 Å for each metal. Elements past Kr have def2's scalar-relativistic core potentials, and there is no other relativity, no spin–orbit coupling and no counterpoise correction. The second continuum is C-PCM, with 1.2 times the van der Waals radii (1.32 Å for H, and at least 2.4 Å for metals) and no surface tensions. The values in a vacuum are on the same structures. There most ions with two or more negative charges don't bind their last electrons, which only the basis holds in. Open shells are unrestricted. Several fillings of the centre's open shell were tried where its levels lie close.", "water": "With outer waters, a water molecule's chemical potential is the step from (H₂O)₁₂ to (H₂O)₁₃, by the means of about 16 searches of each. Without them, it's that of one molecule in the continuum, at 55.34 mol/L.", "electrons": "The electron is at the standard hydrogen electrode, with H₂ gas at 1 bar calculated in the same method.", "properties": "Charges, spins and Wiberg's bond orders are of ωB97M-V's orbitals in SMD, in intrinsic atomic orbitals that are built on the free atoms' Hartree–Fock orbitals. The frontier levels are that calculation's too, where the lowest empty one is often a diffuse state, and the dipole is about the centre of mass.", "tests": "Of 464 species that were searched again with twice the starts, 13 came out over 14 kJ/mol lower with outer waters, which is 2.5 powers of ten in a constant, and 13 as much higher. The largest fall was 25 kJ/mol. Of 925 searches of outer waters on ions that had several, 1 ended over 25 kJ/mol above their middle one, or the lower of two. Such a stray is left out, but wouldn't be noticed in a complex with a ligand, which nearly always has only one. In 189 reactions with no outer waters, ωB97M-V/def2-QZVPPD was 2.9 kJ/mol from the main method on average (4.2% of their free energies' mean size). In 189 reactions with no outer waters, ωB97M-V by Psi4 was 0.9 kJ/mol from the main method on average (1.3% of their free energies' mean size).", "runs": "The runs below include those on rival forms, whose warnings needn't apply to the forms that are used."}, "results": [{"model": "with 12 outer waters", "equation": "[WOF(OH)₃]⁻ + H₂O + H⁺ + e⁻ ⇌ [WF(OH)₄(H₂O)]⁻", "known_error": "Against 76 potentials that were measured, or follow from measured constants, ωB97M-V's values with 12 outer waters were 0.20 V off on average (34% of their mean size), with a mean error of +0.12. The other methods' average misses were: PBE0-D3(BJ) 0.19, r²SCAN-D4 0.31, CCSD(T) 0.08 (on 12). Between like-charged cases that differ only in the ion or the ligand, the 104 changes were off by 35% of their measured mean size, and 96% of the 83 of 0.2 V or more had the right sign. Within one oxidation state, the 46 changes were off by 14% of their measured mean size, and 100% of the 35 of 0.2 V or more had the right sign. The check of ωB97M-V, whose marks were 0.3 V, 50% and 85%, was passed. For the 6 with this case's charges, the mean error was +0.17, with a standard deviation of 0.39. Too few have this ion or this ligand to give an error for those.", "scatter": "Independent searches of one solute's outer waters scatter by about 6 kJ/mol, which here is a standard deviation of about 0.08 in the value.", "standard potential against the hydrogen electrode, in V": {"ωB97M-V": -0.84, "PBE0-D3(BJ)": -1.01, "r²SCAN-D4": -1.14}, "agreement": "The 3 methods agree in sign, and span 0.30, or 36% of ωB97M-V's value. They share the structures and the model of the water, whose errors aren't in that spread."}, {"model": "with no outer waters", "equation": "[WOF(OH)₃]⁻ + H₂O + H⁺ + e⁻ ⇌ [WF(OH)₄(H₂O)]⁻", "known_error": "Against 76 potentials that were measured, or follow from measured constants, ωB97M-V's values with no outer waters were 0.47 V off on average (83% of their mean size), with a mean error of +0.43. The other methods' average misses were: PBE0-D3(BJ) 0.36, r²SCAN-D4 0.27, LC-ωPBE-D3(BJ) 0.44, CCSD(T) 0.29 (on 12). Between like-charged cases that differ only in the ion or the ligand, the 104 changes were off by 29% of their measured mean size, and 99% of the 83 of 0.2 V or more had the right sign. Within one oxidation state, the 46 changes were off by 18% of their measured mean size, and 100% of the 35 of 0.2 V or more had the right sign. The check of ωB97M-V, whose marks were 0.3 V, 50% and 85%, was missed. For the 6 with this case's charges, the mean error was +0.29, with a standard deviation of 0.45. Too few have this ion or this ligand to give an error for those.", "standard potential against the hydrogen electrode, in V": {"ωB97M-V": -1.18, "PBE0-D3(BJ)": -1.32, "r²SCAN-D4": -1.48, "LC-ωPBE-D3(BJ)": -1.16}, "agreement": "The 4 methods agree in sign, and span 0.32, or 27% of ωB97M-V's value. They share the structures and the model of the water, whose errors aren't in that spread.", "in_another_continuum": {"ωB97M-V in C-PCM": -1.17}}], "change_per_unit_of_pH_V": -0.059, "free_energy's_parts_kJ_per_mol, with H₂ as the reductant": {"ωB97M-V energy in a vacuum": 84.5, "ωB97M-V SMD solvation": -19.8, "B3LYP-D4 nuclear motion, with spin and symmetry": 49.0, "total with no outer waters": 113.7, "ωB97M-V change to the model with outer waters": -32.6, "total with 12 outer waters": 81.1}, "species": [{"species": "[WOF(OH)₃]⁻", "spin": "doublet", "spins_tried": ["doublet"], "ωB97M-V_⟨S²⟩": 0.754, "coordination_number": 5, "shape": "distorted trigonal bipyramidal", "opposite_each_other": ["F and OH"], "bonds_to_the_centre": [{"donor": "F", "B3LYP-D4_lengths_Å": [1.989], "ωB97M-V_bond_orders": [0.53]}, {"donor": "O", "B3LYP-D4_lengths_Å": [1.733], "ωB97M-V_bond_orders": [1.67]}, {"donor": "OH", "B3LYP-D4_lengths_Å": [1.976, 1.976, 1.978], "ωB97M-V_bond_orders": [0.7, 0.7, 0.7]}], "ωB97M-V_charges_e": {"W": 1.96, "F": -0.64, "OH, on average": -0.51, "O": -0.78}, "ωB97M-V_spin_on_the_centre": 0.95, "most_positive_proton": {"on": "O", "ωB97M-V_charge_e": 0.39, "B3LYP-D4_bond_length_Å": 0.97}, "ωB97M-V_levels_eV": {"highest filled": -7.411, "lowest empty": 0.856}, "ωB97M-V_dipole_D": 6.27, "ωB97M-V_SMD_solvation_energy_kJ_per_mol": -287.2, "B3LYP-D4_zero_point_energy_kJ_per_mol": 116.8, "symmetry_number": 1, "searched": {"relaxations by the learned potential": 264, "constitutions ranked by DFT": 12, "forms that DFT began to relax": 14}, "other_forms": [{"form": "[WOF(OH)₃(H₂O)]⁻", "spin": "doublet", "shape": "octahedral", "donors": {"F": 1, "O": 1, "OH": 3, "H₂O": 1}, "free_energy_above_it_with_no_outer_waters_kJ_per_mol": {"ωB97M-V": 7.0, "PBE0-D3(BJ)": 13.1, "r²SCAN-D4": 7.5, "LC-ωPBE-D3(BJ)": 10.2}}], "B3LYP-D4_harmonic_wavenumbers_cm⁻¹": "82 194 210 234 246 254 260 345 390 420 496 551 558 609 747 807 901 932 3760 3763 3768", "B3LYP-D4_atoms_Å": "W 0.000 0.000 0.000; F -1.756 0.900 0.246; O 0.626 1.397 1.250; O 0.417 0.365 -1.642; O -1.109 -1.630 0.139; O 1.538 -1.027 0.701; H 1.496 1.210 1.636; H -0.640 -2.470 0.266; H 1.532 -1.987 0.559", "forms_compared_with_outer_waters": {"about": "Each is from its own search, and as DFT left it. Their free energies are by ωB97M-V and the learned potential's vibrations, and are unsure by about 10 kJ/mol. ", "forms": [{"form": "[WOF(OH)₃]⁻", "spin": "doublet", "shape": "trigonal bipyramidal", "donors": {"F": 1, "OH": 3, "O": 1}, "free_energy_kJ_per_mol": 0}, {"form": "[WOF(OH)₃(H₂O)]⁻", "spin": "doublet", "shape": "octahedral", "donors": {"F": 1, "O": 1, "OH": 3, "H₂O": 1}, "free_energy_kJ_per_mol": 13}]}, "its_clusters_with_outer_waters": [{"hydrogen_bonds_given_to_the_outer_waters": 3, "hydrogen_bonds_taken_from_them": 7, "ωB97M-V_charge_on_them_e": -0.28, "B3LYP-D4_bonds_to_the_centre_Å": {"F": [1.998], "O": [1.726], "OH": [1.966, 1.981, 1.999]}, "ωB97M-V_chemical_potential_less_that_with_no_outer_waters_kJ_per_mol": 2.4}], "the_first_cluster's_B3LYP-D4_atoms_Å": "W 0.000 0.000 0.000; F -1.685 1.074 0.027; O 0.641 1.430 1.188; O 0.490 0.169 -1.646; O -1.238 -1.505 0.355; O 1.413 -1.180 0.780; H 1.575 1.426 1.520; H -0.774 -2.357 0.554; H 1.227 -2.133 0.663; O -0.190 -3.715 3.579; H -1.120 -3.561 3.805; H 0.239 -2.824 3.641; O -3.185 -2.674 -1.105; H -2.537 -2.133 -0.585; H -4.035 -2.548 -0.656; O 1.119 -1.310 3.541; H 0.525 -0.552 3.757; H 1.246 -1.230 2.566; O 3.754 -1.638 4.183; H 2.786 -1.461 4.090; H 4.086 -0.932 4.758; O -0.394 3.943 1.440; H -1.026 3.876 2.171; H -0.039 3.025 1.337; O -1.872 -5.067 -0.604; H -2.439 -5.661 -0.090; H -2.429 -4.270 -0.782; O -2.589 -1.010 2.695; H -2.099 -1.262 1.873; H -2.683 -1.829 3.203; O -0.675 0.803 3.667; H -1.409 0.217 3.373; H -0.283 1.136 2.832; O 4.041 -0.847 1.490; H 4.051 -1.193 2.410; H 3.119 -1.020 1.176; O 0.149 -3.825 0.833; H -0.527 -4.378 0.375; H -0.019 -3.917 1.801; O 3.215 1.688 2.065; H 3.620 0.802 1.882; H 3.231 1.774 3.030; O -4.226 0.502 0.938; H -3.913 -0.075 1.663; H -3.386 0.763 0.510"}, {"species": "[WF(OH)₄(H₂O)]⁻", "spin": "triplet", "spins_tried": ["triplet", "singlet"], "ωB97M-V_⟨S²⟩": 2.007, "coordination_number": 6, "shape": "octahedral", "opposite_each_other": ["F and OH", "H₂O and OH", "OH and OH"], "bonds_to_the_centre": [{"donor": "F", "B3LYP-D4_lengths_Å": [2.068], "ωB97M-V_bond_orders": [0.43]}, {"donor": "OH", "B3LYP-D4_lengths_Å": [1.953, 1.993, 1.994, 2.07], "ωB97M-V_bond_orders": [0.81, 0.7, 0.69, 0.56]}, {"donor": "H₂O", "B3LYP-D4_lengths_Å": [2.318], "ωB97M-V_bond_orders": [0.24]}], "ωB97M-V_charges_e": {"W": 1.74, "F": -0.71, "OH, on average": -0.54, "H₂O": 0.14}, "ωB97M-V_spin_on_the_centre": 1.83, "most_positive_proton": {"on": "O", "ωB97M-V_charge_e": 0.431, "B3LYP-D4_bond_length_Å": 0.972}, "ωB97M-V_levels_eV": {"highest filled": -6.633, "lowest empty": 0.775}, "ωB97M-V_dipole_D": 7.89, "ωB97M-V_SMD_solvation_energy_kJ_per_mol": -337.7, "B3LYP-D4_zero_point_energy_kJ_per_mol": 203.3, "symmetry_number": 1, "searched": {"relaxations by the learned potential": 528, "constitutions ranked by DFT": 25, "forms that DFT began to relax": 26}, "other_forms": [{"form": "[WF(OH)₄]⁻", "spin": "triplet", "shape": "trigonal bipyramidal", "donors": {"F": 1, "OH": 4}, "free_energy_above_it_with_no_outer_waters_kJ_per_mol": {"ωB97M-V": 0.1, "PBE0-D3(BJ)": -7.3, "r²SCAN-D4": -1.5, "LC-ωPBE-D3(BJ)": -2.6}}, {"form": "[WOF(OH)₂]⁻", "spin": "singlet", "shape": "square planar", "donors": {"F": 1, "OH": 2, "O": 1}, "free_energy_above_it_with_no_outer_waters_kJ_per_mol": {"ωB97M-V": 6.9, "PBE0-D3(BJ)": 3.1, "r²SCAN-D4": -2.7, "LC-ωPBE-D3(BJ)": 32.9}}], "B3LYP-D4_harmonic_wavenumbers_cm⁻¹": "94 109 119 132 143 154 169 184 189 200 227 279 341 405 426 448 459 494 509 556 595 618 724 740 748 796 1560 3728 3739 3751 3752 3789 3818", "B3LYP-D4_atoms_Å": "W 0.000 0.000 0.000; F -1.977 0.580 -0.181; O 0.085 -0.142 -1.946; O -0.566 -1.841 0.514; O 1.988 -0.540 0.206; O -0.254 0.202 2.295; O 0.536 1.897 0.297; H 0.950 -0.436 -2.278; H -1.523 -1.948 0.639; H 2.108 -1.492 0.333; H -0.012 -0.601 2.786; H 0.283 0.918 2.674; H 1.484 2.032 0.450", "its_clusters_with_outer_waters": [{"hydrogen_bonds_given_to_the_outer_waters": 6, "hydrogen_bonds_taken_from_them": 7, "ωB97M-V_charge_on_them_e": -0.27, "B3LYP-D4_bonds_to_the_centre_Å": {"F": [2.072], "OH": [1.962, 2.007, 2.013, 2.091], "H₂O": [2.22]}, "ωB97M-V_chemical_potential_less_that_with_no_outer_waters_kJ_per_mol": -21.1}], "the_first_cluster's_B3LYP-D4_atoms_Å": "W 0.000 0.000 0.000; F -1.853 0.926 0.001; O -0.078 -0.045 -1.960; O -0.864 -1.787 0.334; O 1.891 -0.894 0.007; O -0.017 0.090 2.218; O 0.806 1.824 0.222; H 0.738 -0.369 -2.396; H -1.815 -1.843 0.083; H 1.856 -1.828 0.292; H -0.309 -0.729 2.690; H 0.770 0.475 2.696; H 1.768 1.810 0.363; O 3.536 0.792 1.168; H 3.000 0.055 0.742; H 4.464 0.521 1.123; O -3.608 -1.446 3.409; H -3.876 -1.263 4.322; H -3.537 -0.553 2.974; O 2.548 -1.036 -2.570; H 3.152 -0.306 -2.776; H 2.418 -0.994 -1.578; O -1.040 -2.283 2.993; H -1.044 -2.272 2.002; H -1.970 -2.059 3.248; O 0.307 3.355 2.357; H 0.408 2.854 1.499; H 0.421 4.292 2.138; O -2.460 -0.858 -2.953; H -2.292 -1.525 -3.635; H -1.560 -0.567 -2.647; O -3.492 -1.888 -0.622; H -3.193 -1.566 -1.510; H -3.790 -2.798 -0.771; O 0.889 -4.190 3.327; H 1.610 -3.795 3.839; H 0.160 -3.525 3.361; O -3.375 0.966 2.190; H -2.863 1.558 2.789; H -2.829 0.919 1.369; O -1.892 2.648 3.832; H -1.539 2.149 4.584; H -1.096 2.909 3.306; O 1.121 -3.673 0.533; H 1.120 -3.900 1.488; H 0.313 -3.117 0.418; O 2.034 1.360 3.378; H 2.686 1.202 2.651; H 1.615 2.218 3.158"}], "run_times": ["a search by a learned potential (OrbMol-v2, with a cheap continuum), with single points and forces by B3LYP-D4 in C-PCM water in PySCF, 3 runs (12 to 13 atoms): 171 to 276 s each on 8 vCPUs (AMD EPYC, Intel Xeon).", "relaxation of the likeliest forms by B3LYP-D4 in C-PCM water, in PySCF, 5 runs (12 to 13 atoms): 239 to 482 s each on 8 vCPUs (AMD EPYC, Intel Xeon).", "a search by a learned potential (OrbMol-v2, with a cheap continuum and a closed-shell stand-in for the centre), with single points and forces by B3LYP-D4 in C-PCM water in PySCF, 3 runs (12 to 13 atoms): 158 to 218 s each on 8 vCPUs (AMD EPYC, Intel Xeon).", "a search by a learned potential (OrbMol-v2, with a cheap continuum), with single points by B3LYP-D4 in C-PCM water in PySCF (3 atoms): 18 s on 8 vCPUs (AMD EPYC).", "relaxation of the likeliest forms by B3LYP-D4 in C-PCM water, in PySCF, 2 runs (3 to 10 atoms): 17 to 514 s each on 4 vCPUs (AMD EPYC).", "vibrations by B3LYP-D4 in C-PCM water, in PySCF, 5 runs (2 to 10 atoms): 5 to 324 s each on 4 vCPUs (AMD EPYC).", "def2-TZVPD single points in PySCF, in four functionals in SMD water, and in ωB97M-V also in C-PCM and a vacuum, 12 runs (2 to 13 atoms): 5 to 461 s each on 4 vCPUs (AMD EPYC, Intel Xeon).", "vibrations by B3LYP-D4 in C-PCM water, in PySCF, 2 runs (12 to 13 atoms): 145 to 181 s each on 16 vCPUs (AMD EPYC, Intel Xeon).", "a search of outer waters by a learned potential (OrbMol-v2, with a cheap continuum), 3 runs (45 to 49 atoms): 564 to 1,015 s each on 32 vCPUs (AMD EPYC, Intel Xeon).", "relaxation with outer waters by B3LYP-D4 in C-PCM water, in PySCF, 6 runs (45 to 49 atoms): 819 to 1,366 s each on 16 vCPUs (AMD EPYC, Intel Xeon).", "a search of outer waters by a learned potential (OrbMol-v2, with a cheap continuum), with a closed-shell stand-in for the centre, 3 runs (45 to 49 atoms): 698 to 967 s each on 32 vCPUs (AMD EPYC, Intel Xeon).", "def2-TZVPD single points in PySCF, in three functionals in SMD water, 3 runs (45 to 49 atoms): 1,175 to 1,222 s each on 16 vCPUs (AMD EPYC, Intel Xeon).", "vibrations with outer waters by B3LYP-D4 in C-PCM water, in PySCF, 5 runs (45 to 49 atoms): 1,512 to 1,715 s each on 32 vCPUs (AMD EPYC, Intel Xeon).", "relaxation by B3LYP-D4 in C-PCM water, in PySCF (2 atoms): 17 s on 4 vCPUs (AMD EPYC)."]}